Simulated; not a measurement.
{"formula": "Nb4VGe3", "space_group": "I4/mcm", "property": "orbital make-up of the electronic states", "method": {"name": "r²SCAN, with Löwdin's projections of the states", "program": "our DFT code", "known_error": "In our tests on 61 crystals, our DFT code and VASP agreed within 0.05 eV on a centre and 1 point on a share nine times in ten, but another choice of orbitals often changes a share by 10 to 60% of itself, and typically moves a centre by 0.1 eV, or by 0.3 for an early metal's d and 0.7 for a metal's p."}, "notes": ["Our DFT code projects the states on free atoms' orbitals, made orthogonal by Löwdin's method, and our own script averages over energy, so counts and shares are approximate.", "A shell's centre is the mean energy of the middle 80% of its filled states, over all its element's atoms, and its marks are the means around their 10% and 90% points. Its count includes its share of the bonds, so a formally empty shell has one too.", "Energies are from the Fermi level, and states are counted down to −17 eV. A shell may have gaps between its marks, so its centre is a mean and needn't be a level. Weight in a distant band can pull a mark far out, and the centre too.", "Densities of states are of both spins, and are converged to about 5%, except beside narrow peaks and in dips. Those at the Fermi level are averaged over about 0.1 eV, so beside a steep edge they take in its tail.", "The rest of the states lies in shells that aren't named, such as most elements' outer s, or in no orbital, as between the atoms. Most metals' empty p shells aren't projected on, so their neighbours' counts and shares take in part of that weight."], "caution": "The crystal's structure or ground state is in some doubt; see the notes after the results.", "structure": {"cell": {"a": 10.116, "c": 5.017}, "sites": [["Nb", "16k", 0.079, 0.2224, 0], ["V", "4b", 0, 0.5, 0.25], ["Ge", "4a", 0, 0, 0.25], ["Ge", "8h", 0.1582, 0.6582, 0]], "relaxed_in": "r²SCAN", "starting_structure": "a calculated one, made by putting other elements into a structure from the Materials Project or the Crystallography Open Database and relaxing it with the learned potential PET-OMat"}, "values": {"filled_shells": {"Nb 4d": {"electrons_per_atom": 4.3, "centre_eV": -2.41, "lower_mark_eV": -6.0, "upper_mark_eV": -0.6}, "V 3d": {"electrons_per_atom": 3.9, "centre_eV": -1.76, "lower_mark_eV": -3.8, "upper_mark_eV": -0.4}, "Ge 4s": {"electrons_per_atom": 1.2, "centre_eV": -9.64, "lower_mark_eV": -11.5, "upper_mark_eV": -6.0}, "Ge 4p": {"electrons_per_atom": 2.9, "centre_eV": -3.77, "lower_mark_eV": -6.2, "upper_mark_eV": -1.9}}, "states_at_the_fermi_level_per_eV_per_atom": 0.34, "mean_states_per_eV_per_atom_in_ranges_from_the_fermi_level": {"−1.5 to 0 eV": 0.67, "−0.3 to 0 eV": 0.48, "0 to 0.3 eV": 0.5, "0 to 1.5 eV": 0.63}, "shares_at_the_fermi_level_percent": {"Nb 4d": 68, "V 3d": 17, "Ge 4p": 9, "Ge 4s": 1, "the rest": 6}, "states_at_the_fermi_level_per_eV_per_atom_of_its_element": {"Nb 4d": 0.46, "V 3d": 0.45, "Ge 4s": 0.007, "Ge 4p": 0.077}}, "ground_state": {"method": "r²SCAN", "program": "our DFT code", "energy_above_hull_meV_per_atom": 0, "magnetic_order": "antiferromagnetic"}, "notes_on_the_results": {"notes": ["Within 1.5 eV of the Fermi level the density of states, per eV and atom and averaged over about 0.1 eV, is highest (1.21) at the lower end of that range. Within 1.5 eV of the Fermi level it is lowest (0.34) at −0.05 eV.", "The remaining notes are on the crystal's structure and ground state.", "Only some starts reach its moments, and DFT often gives such a metal moments that the real one lacks, so this one's may not be real."]}, "run_times": {"this_property": ["Our DFT code, r²SCAN single point with density of states (16 atoms, 8×8×8 k-mesh, 15×15×15 k-mesh for the density of states, spin-polarised): 5.7 min on 16 vCPUs (AMD EPYC)."]}}